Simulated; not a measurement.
{"material": "amorphous Ta₀.₉Ge₀.₁O₂.₄₅ on GaN", "family": "amorphous insulators on GaN and silicon carbide", "design": {"channel": "GaN", "host": "Ta", "guest": "Ge", "share": 0.1, "nitrogen": 0}, "what": "one periodic stack of amorphous Ta₀.₉Ge₀.₁O₂.₄₅ and GaN(0001), with two interfaces", "formula": "Ga120Ta28Ge3H18N120O85", "method": "Quenched from the melt with the learned potential PET-MAD, and partly relaxed in r²SCAN with the channel's inner planes held. The barriers use this stack's line-up, HSE06 edges for the channel, and dielectric-dependent PBE0 edges for the vibrating glass. The channel is two mirrored halves, whose backs are capped with hydrogen and face each other across a gap.", "check_against_measurements": {"summary": "Barriers for holes were compared with 18 photoemission values from three groups, mostly of simple oxides on GaN. A change of insulator within one group's values was 0.63 eV off, against 1.03 eV for predicting no change, but among the metal oxides alone it was hardly better than predicting no change. Barriers for electrons failed the same check (1.6 eV off, no better than no change), and oxynitrides, the interface's own dipole and the other properties are unchecked.", "properties": {"barrier for holes": {"bar": "missed, with an error in a change of 0.63 eV, where 0.5 was allowed and predicting no change gives 1.03", "least_change_taken_as_resolved": "0.65 eV"}}, "failed": {"barrier for electrons": "an error in a change of 1.63 eV, against a bar of 0.50 and 1.60 for predicting no change"}}, "known_limit": "Against 12 measured cases on GaN and SiC, ten of this method's conduction edges were within about 0.8 eV, as often high as low. MgO's was about 3 eV too low, and that of an oxide of Al and Ti 1.5 eV too high. So a change in the barrier for electrons between insulators was no better than predicting none.", "caveats": ["By our own rule, a cell is partly crystallised if its cations' strongest Bragg peak is over half a perfect crystal's. Glassy ones have 0.15 to 0.4 of it, and some lie between.", "The hybrid's gaps of these glasses can miss those of real films by about 2 eV either way. Silica's is 9.9 eV against a measured 8.9 (Afanas'ev and Stesmans, 2000), and MgO's barriers on GaN are 2.3 eV for holes and 0.1 for electrons, against a measured 1.2 and 2.8 (Supardan and colleagues, 2019)."], "against_photoemission": "This very pair wasn't compared. In the check's Ta₂O₅ on GaN, the insulator's conduction edge over the channel's valence edge is 0.78 eV above one group's measured value, and the barrier for holes is 0.44 eV above one group's measured value. This design may miss by another amount.", "quench_ps": 13.8, "partly_crystallised": false, "strongest_bragg_peak_of_the_cations": 0.455, "barriers_ev": {"electrons": 1.104, "holes": 1.512}, "r2scan_gap_at_one_k_point_ev": 1.89, "largest_force_left_ev_angstrom": 0.436, "structure_from_learned_potential": {"lattice_angstrom": [[9.567, 5.524, 0.0], [-9.567, 5.524, 0.0], [0.0, 0.0, 48.889]], "sites_fractional": [["Ga", 0.9989, 0.5, 0.5734], ["Ga", 0.1635, 0.8322, 0.5746], ["Ga", 0.002, 0.0022, 0.5728], ["Ga", 0.1679, 0.3332, 0.5722], ["Ga", 0.3342, 0.6695, 0.5725], ["Ga", 0.3349, 0.1681, 0.5731], ["Ga", 0.498, 0.5004, 0.5715], ["Ga", 0.6648, 0.8362, 0.5741], ["Ga", 0.5008, 0.0025, 0.5737], ["Ga", 0.6645, 0.3319, 0.5743], ["Ga", 0.8302, 0.6658, 0.5749], ["Ga", 0.8355, 0.1687, 0.5724], ["N", 0.165, 0.668, 0.5608], ["N", 0.3317, 0.9983, 0.5609], ["N", 0.1697, 0.1692, 0.5599], ["N", 0.3332, 0.5022, 0.5597], ["N", 0.4987, 0.8357, 0.5605], ["N", 0.5001, 0.3332, 0.56], ["N", 0.6664, 0.6703, 0.561], ["N", 0.8344, 0.0003, 0.5606], ["N", 0.6681, 0.1692, 0.5604], ["N", 0.8317, 0.4991, 0.5616], ["N", 0.9961, 0.8304, 0.5612], ["N", 0.001, 0.3347, 0.5602], ["Ga", 0.1664, 0.6672, 0.5209], ["Ga", 0.333, 0.9993, 0.521], ["Ga", 0.1674, 0.167, 0.5203], ["Ga", 0.3333, 0.5003, 0.5202], ["Ga", 0.5001, 0.8339, 0.5207], ["Ga", 0.5001, 0.3327, 0.5204], ["Ga", 0.6674, 0.6679, 0.521], ["Ga", 0.8335, 0.9997, 0.5208], ["Ga", 0.6667, 0.1672, 0.5207], ["Ga", 0.8329, 0.4998, 0.5212], ["Ga", 0.9994, 0.8324, 0.5211], ["Ga", 0.0001, 0.3336, 0.5205], ["N", 0.0, 0.5, 0.5077], ["N", 0.1667, 0.8333, 0.5077], ["N", 0.0, 0.0, 0.5077], ["N", 0.1667, 0.3333, 0.5077], ["N", 0.3333, 0.6667, 0.5077], ["N", 0.3333, 0.1667, 0.5077], ["N", 0.5, 0.5, 0.5077], ["N", 0.6667, 0.8333, 0.5077], ["N", 0.5, 0.0, 0.5077], ["N", 0.6667, 0.3333, 0.5077], ["N", 0.8333, 0.6667, 0.5077], ["N", 0.8333, 0.1667, 0.5077], ["Ga", 0.0, 0.5, 0.4677], ["Ga", 0.1667, 0.8333, 0.4677], ["Ga", 0.0, 0.0, 0.4677], ["Ga", 0.1667, 0.3333, 0.4677], ["Ga", 0.3333, 0.6667, 0.4677], ["Ga", 0.3333, 0.1667, 0.4677], ["Ga", 0.5, 0.5, 0.4677], ["Ga", 0.6667, 0.8333, 0.4677], ["Ga", 0.5, 0.0, 0.4677], ["Ga", 0.6667, 0.3333, 0.4677], ["Ga", 0.8333, 0.6667, 0.4677], ["Ga", 0.8333, 0.1667, 0.4677], ["N", 0.1667, 0.6667, 0.4546], ["N", 0.3333, 1.0, 0.4546], ["N", 0.1667, 0.1667, 0.4546], ["N", 0.3333, 0.5, 0.4546], ["N", 0.5, 0.8333, 0.4546], ["N", 0.5, 0.3333, 0.4546], ["N", 0.6667, 0.6667, 0.4546], ["N", 0.8333, 1.0, 0.4546], ["N", 0.6667, 0.1667, 0.4546], ["N", 0.8333, 0.5, 0.4546], ["N", 0.0, 0.8333, 0.4546], ["N", 1.0, 0.3333, 0.4546], ["Ga", 0.1667, 0.6667, 0.4145], ["Ga", 0.3333, 1.0, 0.4145], ["Ga", 0.1667, 0.1667, 0.4145], ["Ga", 0.3333, 0.5, 0.4145], ["Ga", 0.5, 0.8333, 0.4145], ["Ga", 0.5, 0.3333, 0.4145], ["Ga", 0.6667, 0.6667, 0.4145], ["Ga", 0.8333, 1.0, 0.4145], ["Ga", 0.6667, 0.1667, 0.4145], ["Ga", 0.8333, 0.5, 0.4145], ["Ga", 0.0, 0.8333, 0.4145], ["Ga", 1.0, 0.3333, 0.4145], ["N", 0.0, 0.5, 0.4014], ["N", 0.1667, 0.8333, 0.4014], ["N", 0.0, 0.0, 0.4014], ["N", 0.1667, 0.3333, 0.4014], ["N", 0.3333, 0.6667, 0.4014], ["N", 0.3333, 0.1667, 0.4014], ["N", 0.5, 0.5, 0.4014], ["N", 0.6667, 0.8333, 0.4014], ["N", 0.5, 0.0, 0.4014], ["N", 0.6667, 0.3333, 0.4014], ["N", 0.8333, 0.6667, 0.4014], ["N", 0.8333, 0.1667, 0.4014], ["Ga", 0.0, 0.5, 0.3614], ["Ga", 0.1667, 0.8333, 0.3614], ["Ga", 0.0, 0.0, 0.3614], ["Ga", 0.1667, 0.3333, 0.3614], ["Ga", 0.3333, 0.6667, 0.3614], ["Ga", 0.3333, 0.1667, 0.3614], ["Ga", 0.5, 0.5, 0.3614], ["Ga", 0.6667, 0.8333, 0.3614], ["Ga", 0.5, 0.0, 0.3614], ["Ga", 0.6667, 0.3333, 0.3614], ["Ga", 0.8333, 0.6667, 0.3614], ["Ga", 0.8333, 0.1667, 0.3614], ["N", 0.1667, 0.6667, 0.3483], ["N", 0.3333, 1.0, 0.3483], ["N", 0.1667, 0.1667, 0.3483], ["N", 0.3333, 0.5, 0.3483], ["N", 0.5, 0.8333, 0.3483], ["N", 0.5, 0.3333, 0.3483], ["N", 0.6667, 0.6667, 0.3483], ["N", 0.8333, 1.0, 0.3483], ["N", 0.6667, 0.1667, 0.3483], ["N", 0.8333, 0.5, 0.3483], ["N", 0.0, 0.8333, 0.3483], ["N", 1.0, 0.3333, 0.3483], ["H", 0.3333, 1.0, 0.3275], ["H", 0.1667, 0.1667, 0.3275], ["H", 0.3333, 0.5, 0.3275], ["H", 0.5, 0.8333, 0.3275], ["H", 0.6667, 0.6667, 0.3275], ["H", 0.6667, 0.1667, 0.3275], ["H", 0.8333, 0.5, 0.3275], ["H", 0.0, 0.8333, 0.3275], ["H", 1.0, 0.3333, 0.3275], ["Ga", 0.0038, 0.4991, 0.0005], ["Ga", 0.1708, 0.8306, 0.9991], ["Ga", 0.0037, 0.0022, 0.0002], ["Ga", 0.1686, 0.3316, 0.0008], ["Ga", 0.3345, 0.6623, 0.9996], ["Ga", 0.3348, 0.166, 0.9997], ["Ga", 0.5013, 0.496, 0.9984], ["Ga", 0.6684, 0.8304, 0.001], ["Ga", 0.5007, 0.9957, 1.0], ["Ga", 0.6695, 0.333, 0.9998], ["Ga", 0.8389, 0.6671, 0.9992], ["Ga", 0.8342, 0.1662, 0.9991], ["N", 0.1701, 0.6648, 0.0136], ["N", 0.3346, 0.9989, 0.0125], ["N", 0.1686, 0.1659, 0.0135], ["N", 0.3372, 0.4988, 0.0131], ["N", 0.5008, 0.8288, 0.0132], ["N", 0.5027, 0.3315, 0.0129], ["N", 0.669, 0.6608, 0.0126], ["N", 0.8346, 0.0009, 0.0133], ["N", 0.6654, 0.1634, 0.0128], ["N", 0.8375, 0.5018, 0.013], ["N", 0.0047, 0.8337, 0.0128], ["N", 0.0013, 0.3315, 0.0134], ["Ga", 0.1673, 0.6665, 0.053], ["Ga", 0.3333, 0.9998, 0.0525], ["Ga", 0.1669, 0.1665, 0.0531], ["Ga", 0.3343, 0.5003, 0.0528], ["Ga", 0.4999, 0.8324, 0.0529], ["Ga", 0.5005, 0.3334, 0.0526], ["Ga", 0.6668, 0.665, 0.0526], ["Ga", 0.8337, 0.0007, 0.0528], ["Ga", 0.6665, 0.1661, 0.0526], ["Ga", 0.834, 0.5007, 0.0528], ["Ga", 0.0008, 0.8332, 0.0526], ["Ga", 0.0, 0.333, 0.053], ["N", 0.0, 0.5, 0.0662], ["N", 0.1667, 0.8333, 0.0662], ["N", 0.0, 0.0, 0.0662], ["N", 0.1667, 0.3333, 0.0662], ["N", 0.3333, 0.6667, 0.0662], ["N", 0.3333, 0.1667, 0.0662], ["N", 0.5, 0.5, 0.0662], ["N", 0.6667, 0.8333, 0.0662], ["N", 0.5, 0.0, 0.0662], ["N", 0.6667, 0.3333, 0.0662], ["N", 0.8333, 0.6667, 0.0662], ["N", 0.8333, 0.1667, 0.0662], ["Ga", 0.0, 0.5, 0.1062], ["Ga", 0.1667, 0.8333, 0.1062], ["Ga", 0.0, 0.0, 0.1062], ["Ga", 0.1667, 0.3333, 0.1062], ["Ga", 0.3333, 0.6667, 0.1062], ["Ga", 0.3333, 0.1667, 0.1062], ["Ga", 0.5, 0.5, 0.1062], ["Ga", 0.6667, 0.8333, 0.1062], ["Ga", 0.5, 0.0, 0.1062], ["Ga", 0.6667, 0.3333, 0.1062], ["Ga", 0.8333, 0.6667, 0.1062], ["Ga", 0.8333, 0.1667, 0.1062], ["N", 0.1667, 0.6667, 0.1193], ["N", 0.3333, 1.0, 0.1193], ["N", 0.1667, 0.1667, 0.1193], ["N", 0.3333, 0.5, 0.1193], ["N", 0.5, 0.8333, 0.1193], ["N", 0.5, 0.3333, 0.1193], ["N", 0.6667, 0.6667, 0.1193], ["N", 0.8333, 1.0, 0.1193], ["N", 0.6667, 0.1667, 0.1193], ["N", 0.8333, 0.5, 0.1193], ["N", 0.0, 0.8333, 0.1193], ["N", 1.0, 0.3333, 0.1193], ["Ga", 0.1667, 0.6667, 0.1594], ["Ga", 0.3333, 1.0, 0.1594], ["Ga", 0.1667, 0.1667, 0.1594], ["Ga", 0.3333, 0.5, 0.1594], ["Ga", 0.5, 0.8333, 0.1594], ["Ga", 0.5, 0.3333, 0.1594], ["Ga", 0.6667, 0.6667, 0.1594], ["Ga", 0.8333, 1.0, 0.1594], ["Ga", 0.6667, 0.1667, 0.1594], ["Ga", 0.8333, 0.5, 0.1594], ["Ga", 0.0, 0.8333, 0.1594], ["Ga", 1.0, 0.3333, 0.1594], ["N", 0.0, 0.5, 0.1725], ["N", 0.1667, 0.8333, 0.1725], ["N", 0.0, 0.0, 0.1725], ["N", 0.1667, 0.3333, 0.1725], ["N", 0.3333, 0.6667, 0.1725], ["N", 0.3333, 0.1667, 0.1725], ["N", 0.5, 0.5, 0.1725], ["N", 0.6667, 0.8333, 0.1725], ["N", 0.5, 0.0, 0.1725], ["N", 0.6667, 0.3333, 0.1725], ["N", 0.8333, 0.6667, 0.1725], ["N", 0.8333, 0.1667, 0.1725], ["Ga", 0.0, 0.5, 0.2125], ["Ga", 0.1667, 0.8333, 0.2125], ["Ga", 0.0, 0.0, 0.2125], ["Ga", 0.1667, 0.3333, 0.2125], ["Ga", 0.3333, 0.6667, 0.2125], ["Ga", 0.3333, 0.1667, 0.2125], ["Ga", 0.5, 0.5, 0.2125], ["Ga", 0.6667, 0.8333, 0.2125], ["Ga", 0.5, 0.0, 0.2125], ["Ga", 0.6667, 0.3333, 0.2125], ["Ga", 0.8333, 0.6667, 0.2125], ["Ga", 0.8333, 0.1667, 0.2125], ["N", 0.1667, 0.6667, 0.2256], ["N", 0.3333, 1.0, 0.2256], ["N", 0.1667, 0.1667, 0.2256], ["N", 0.3333, 0.5, 0.2256], ["N", 0.5, 0.8333, 0.2256], ["N", 0.5, 0.3333, 0.2256], ["N", 0.6667, 0.6667, 0.2256], ["N", 0.8333, 1.0, 0.2256], ["N", 0.6667, 0.1667, 0.2256], ["N", 0.8333, 0.5, 0.2256], ["N", 0.0, 0.8333, 0.2256], ["N", 1.0, 0.3333, 0.2256], ["H", 0.3333, 1.0, 0.2465], ["H", 0.1667, 0.1667, 0.2465], ["H", 0.3333, 0.5, 0.2465], ["H", 0.5, 0.8333, 0.2465], ["H", 0.6667, 0.6667, 0.2465], ["H", 0.6667, 0.1667, 0.2465], ["H", 0.8333, 0.5, 0.2465], ["H", 0.0, 0.8333, 0.2465], ["H", 1.0, 0.3333, 0.2465], ["O", 0.3266, 0.9307, 0.9142], ["O", 0.877, 0.5146, 0.9211], ["O", 0.1885, 0.5092, 0.666], ["Ta", 0.9731, 0.3216, 0.8038], ["Ge", 0.5211, 0.4828, 0.8652], ["Ta", 0.5666, 0.2395, 0.8861], ["O", 0.6464, 0.4572, 0.7868], ["O", 0.812, 0.9085, 0.7542], ["Ta", 0.3441, 0.9328, 0.8054], ["O", 0.9865, 0.9583, 0.8034], ["O", 0.0, 0.3539, 0.9204], ["O", 0.3075, 0.8019, 0.7773], ["Ta", 0.2655, 0.3096, 0.7314], ["Ta", 0.2087, 0.9918, 0.8957], ["O", 0.3347, 0.3862, 0.8663], ["O", 0.6347, 0.9253, 0.8663], ["O", 0.178, 0.3548, 0.61], ["Ta", 0.7904, 0.8386, 0.79], ["O", 0.6517, 0.637, 0.7139], ["O", 0.6831, 0.2212, 0.9122], ["O", 0.6438, 0.1724, 0.8576], ["O", 0.9897, 0.9979, 0.9627], ["O", 0.008, 0.4998, 0.9625], ["O", 0.2127, 0.4452, 0.7222], ["Ta", 0.1687, 0.4693, 0.9371], ["O", 0.536, 0.0329, 0.8108], ["O", 0.0519, 0.8226, 0.9128], ["Ta", 0.8227, 0.3279, 0.9396], ["Ta", 0.7098, 0.0247, 0.6324], ["Ta", 0.0837, 0.3675, 0.6921], ["O", 0.5016, 0.4873, 0.609], ["O", 0.6519, 0.8659, 0.6107], ["O", 0.5315, 0.0346, 0.6109], ["O", 0.8759, 0.7076, 0.9599], ["O", 0.3255, 0.1792, 0.9627], ["O", 0.7044, 0.3541, 0.9633], ["Ta", 0.2057, 0.6269, 0.7986], ["Ta", 0.1757, 0.0013, 0.6304], ["Ta", 0.1734, 0.5003, 0.6267], ["O", 0.5316, 0.3221, 0.6583], ["O", 0.8909, 0.51, 0.7504], ["O", 0.1055, 0.9402, 0.8616], ["Ta", 0.3692, 0.8201, 0.9375], ["O", 0.2128, 0.1389, 0.9125], ["Ge", 0.8427, 0.8516, 0.9511], ["O", 0.6055, 0.6875, 0.7803], ["O", 0.0134, 0.2042, 0.7822], ["O", 0.843, 0.3771, 0.7967], ["O", 0.2941, 0.4387, 0.9175], ["O", 0.6573, 0.3947, 0.7203], ["O", 0.9356, 0.395, 0.7011], ["O", 0.4767, 0.9518, 0.9631], ["O", 0.9293, 0.6981, 0.7128], ["O", 0.7906, 0.8142, 0.8641], ["O", 0.3311, 0.3215, 0.803], ["O", 0.8095, 0.9865, 0.6581], ["O", 0.318, 0.6531, 0.6104], ["Ta", 0.5807, 0.4632, 0.691], ["O", 0.1804, 0.3445, 0.9633], ["O", 0.3872, 0.1045, 0.8755], ["O", 0.0374, 0.6492, 0.801], ["O", 0.0885, 0.0131, 0.663], ["O", 0.6826, 0.8133, 0.9644], ["O", 0.9185, 0.641, 0.8621], ["O", 0.7676, 0.5064, 0.6762], ["Ta", 0.3588, 0.3202, 0.9376], ["O", 0.3452, 0.5701, 0.8048], ["O", 0.7944, 0.6299, 0.6122], ["Ta", 0.6381, 0.4964, 0.631], ["O", 0.4781, 0.4634, 0.9612], ["O", 0.5843, 0.575, 0.6609], ["O", 0.5083, 0.528, 0.8307], ["O", 0.7164, 0.9266, 0.8112], ["Ta", 0.8235, 0.7809, 0.727], ["O", 0.5103, 0.81, 0.9149], ["O", 0.2584, 0.041, 0.8018], ["O", 0.2734, 0.7874, 0.8293], ["O", 0.119, 0.4579, 0.8289], ["O", 0.6369, 0.3293, 0.6125], ["Ta", 0.6766, 0.0484, 0.8369], ["O", 0.4913, 0.3221, 0.9123], ["O", 0.3205, 0.6494, 0.9612], ["O", 0.8557, 0.7145, 0.763], ["O", 0.8316, 0.1956, 0.9624], ["O", 0.01, 0.2312, 0.6641], ["O", 0.8078, 0.8683, 0.9165], ["O", 0.8955, 0.9287, 0.7028], ["O", 0.1991, 0.1602, 0.7573], ["Ta", 0.6564, 0.8092, 0.893], ["O", 0.6347, 0.116, 0.6569], ["O", 0.8243, 0.6999, 0.8128], ["O", 0.3911, 0.3325, 0.7036], ["O", 0.0912, 0.1996, 0.7072], ["O", 0.1512, 0.8416, 0.6126], ["Ta", 0.1407, 0.1335, 0.7954], ["O", 0.5655, 0.615, 0.8887], ["Ta", 0.9281, 0.7883, 0.848], ["Ta", 0.8564, 0.5616, 0.7852], ["Ta", 0.5068, 0.1542, 0.6387], ["O", 0.3409, 0.1489, 0.6112], ["O", 0.02, 0.4971, 0.6113], ["Ta", 0.2739, 0.4067, 0.8317], ["O", 0.836, 0.1634, 0.6103], ["O", 0.3391, 0.0275, 0.6543], ["O", 0.1768, 0.7996, 0.9621], ["O", 0.8613, 0.1861, 0.8307], ["O", 0.1015, 0.4756, 0.7765], ["O", 0.6205, 0.403, 0.8641], ["O", 0.1237, 0.2212, 0.8296], ["Ge", 0.9722, 0.0593, 0.6771], ["Ta", 0.5064, 0.5008, 0.7894], ["O", 0.4077, 0.4372, 0.7556], ["Ta", 0.0229, 0.6755, 0.9358], ["Ta", 0.848, 0.4997, 0.7121], ["O", 0.0485, 0.0242, 0.6089], ["O", 0.1786, 0.6495, 0.9213]]}, "structure_after_r2scan": {"lattice_angstrom": [[9.567, 5.524, 0.0], [-9.567, 5.524, 0.0], [0.0, 0.0, 48.889]], "sites_fractional": [["Ga", 0.9994, 0.4999, 0.5739], ["Ga", 0.1645, 0.8333, 0.5751], ["Ga", 0.0032, 0.0026, 0.5729], ["Ga", 0.168, 0.3331, 0.5725], ["Ga", 0.3344, 0.6695, 0.573], ["Ga", 0.3357, 0.1689, 0.5733], ["Ga", 0.4981, 0.5005, 0.572], ["Ga", 0.6645, 0.8354, 0.5734], ["Ga", 0.501, 0.0026, 0.5736], ["Ga", 0.665, 0.3316, 0.5735], ["Ga", 0.8311, 0.6655, 0.5743], ["Ga", 0.8358, 0.1682, 0.5724], ["N", 0.1655, 0.6686, 0.5612], ["N", 0.3322, 0.9993, 0.5611], ["N", 0.1707, 0.1699, 0.5599], ["N", 0.3334, 0.5023, 0.56], ["N", 0.4981, 0.8355, 0.5603], ["N", 0.5004, 0.334, 0.56], ["N", 0.6664, 0.6694, 0.5608], ["N", 0.8351, 0.0002, 0.5606], ["N", 0.6686, 0.1685, 0.5603], ["N", 0.8329, 0.4989, 0.5613], ["N", 0.9975, 0.831, 0.5612], ["N", 0.0013, 0.3347, 0.5603], ["Ga", 0.1664, 0.6674, 0.5211], ["Ga", 0.333, 0.9995, 0.5211], ["Ga", 0.1676, 0.1673, 0.5204], ["Ga", 0.3333, 0.5004, 0.5203], ["Ga", 0.4996, 0.8338, 0.5206], ["Ga", 0.4999, 0.333, 0.5204], ["Ga", 0.6671, 0.6675, 0.5208], ["Ga", 0.8337, 0.9998, 0.5207], ["Ga", 0.6668, 0.167, 0.5206], ["Ga", 0.8333, 0.4998, 0.5211], ["Ga", 0.9997, 0.8327, 0.5211], ["Ga", 0.0002, 0.3337, 0.5206], ["N", 0.0, 0.5, 0.5077], ["N", 0.1667, 0.8333, 0.5077], ["N", 0.0, 0.0, 0.5077], ["N", 0.1667, 0.3333, 0.5077], ["N", 0.3333, 0.6667, 0.5077], ["N", 0.3333, 0.1667, 0.5077], ["N", 0.5, 0.5, 0.5077], ["N", 0.6667, 0.8333, 0.5077], ["N", 0.5, 0.0, 0.5077], ["N", 0.6667, 0.3333, 0.5077], ["N", 0.8333, 0.6667, 0.5077], ["N", 0.8333, 0.1667, 0.5077], ["Ga", 0.0, 0.5, 0.4677], ["Ga", 0.1667, 0.8333, 0.4677], ["Ga", 0.0, 0.0, 0.4677], ["Ga", 0.1667, 0.3333, 0.4677], ["Ga", 0.3333, 0.6667, 0.4677], ["Ga", 0.3333, 0.1667, 0.4677], ["Ga", 0.5, 0.5, 0.4677], ["Ga", 0.6667, 0.8333, 0.4677], ["Ga", 0.5, 0.0, 0.4677], ["Ga", 0.6667, 0.3333, 0.4677], ["Ga", 0.8333, 0.6667, 0.4677], ["Ga", 0.8333, 0.1667, 0.4677], ["N", 0.1667, 0.6667, 0.4546], ["N", 0.3333, 1.0, 0.4546], ["N", 0.1667, 0.1667, 0.4546], ["N", 0.3333, 0.5, 0.4546], ["N", 0.5, 0.8333, 0.4546], ["N", 0.5, 0.3333, 0.4546], ["N", 0.6667, 0.6667, 0.4546], ["N", 0.8333, 1.0, 0.4546], ["N", 0.6667, 0.1667, 0.4546], ["N", 0.8333, 0.5, 0.4546], ["N", 0.0, 0.8333, 0.4546], ["N", 1.0, 0.3333, 0.4546], ["Ga", 0.1667, 0.6667, 0.4145], ["Ga", 0.3333, 1.0, 0.4145], ["Ga", 0.1667, 0.1667, 0.4145], ["Ga", 0.3333, 0.5, 0.4145], ["Ga", 0.5, 0.8333, 0.4145], ["Ga", 0.5, 0.3333, 0.4145], ["Ga", 0.6667, 0.6667, 0.4145], ["Ga", 0.8333, 1.0, 0.4145], ["Ga", 0.6667, 0.1667, 0.4145], ["Ga", 0.8333, 0.5, 0.4145], ["Ga", 0.0, 0.8333, 0.4145], ["Ga", 1.0, 0.3333, 0.4145], ["N", 0.0, 0.5, 0.4014], ["N", 0.1667, 0.8333, 0.4014], ["N", 0.0, 0.0, 0.4014], ["N", 0.1667, 0.3333, 0.4014], ["N", 0.3333, 0.6667, 0.4014], ["N", 0.3333, 0.1667, 0.4014], ["N", 0.5, 0.5, 0.4014], ["N", 0.6667, 0.8333, 0.4014], ["N", 0.5, 0.0, 0.4014], ["N", 0.6667, 0.3333, 0.4014], ["N", 0.8333, 0.6667, 0.4014], ["N", 0.8333, 0.1667, 0.4014], ["Ga", 0.0, 0.5, 0.3614], ["Ga", 0.1667, 0.8333, 0.3614], ["Ga", 0.0, 0.0, 0.3614], ["Ga", 0.1667, 0.3333, 0.3614], ["Ga", 0.3333, 0.6667, 0.3614], ["Ga", 0.3333, 0.1667, 0.3614], ["Ga", 0.5, 0.5, 0.3614], ["Ga", 0.6667, 0.8333, 0.3614], ["Ga", 0.5, 0.0, 0.3614], ["Ga", 0.6667, 0.3333, 0.3614], ["Ga", 0.8333, 0.6667, 0.3614], ["Ga", 0.8333, 0.1667, 0.3614], ["N", 0.1667, 0.6667, 0.3483], ["N", 0.3333, 1.0, 0.3483], ["N", 0.1667, 0.1667, 0.3483], ["N", 0.3333, 0.5, 0.3483], ["N", 0.5, 0.8333, 0.3483], ["N", 0.5, 0.3333, 0.3483], ["N", 0.6667, 0.6667, 0.3483], ["N", 0.8333, 1.0, 0.3483], ["N", 0.6667, 0.1667, 0.3483], ["N", 0.8333, 0.5, 0.3483], ["N", 0.0, 0.8333, 0.3483], ["N", 1.0, 0.3333, 0.3483], ["H", 0.3333, 1.0, 0.3275], ["H", 0.1667, 0.1667, 0.3275], ["H", 0.3333, 0.5, 0.3275], ["H", 0.5, 0.8333, 0.3275], ["H", 0.6667, 0.6667, 0.3275], ["H", 0.6667, 0.1667, 0.3275], ["H", 0.8333, 0.5, 0.3275], ["H", 0.0, 0.8333, 0.3275], ["H", 1.0, 0.3333, 0.3275], ["Ga", 0.0016, 0.4999, 0.001], ["Ga", 0.168, 0.8307, 0.9995], ["Ga", 0.0016, 0.0025, 0.0007], ["Ga", 0.166, 0.3319, 0.001], ["Ga", 0.3323, 0.6629, 0.9997], ["Ga", 0.3322, 0.1662, 0.0002], ["Ga", 0.499, 0.4962, 0.999], ["Ga", 0.6661, 0.8308, 0.0015], ["Ga", 0.4983, 0.9964, 0.0005], ["Ga", 0.6676, 0.3338, 0.0008], ["Ga", 0.8363, 0.6677, 0.9999], ["Ga", 0.8315, 0.1664, 0.9995], ["N", 0.1685, 0.6655, 0.0137], ["N", 0.3321, 0.999, 0.0127], ["N", 0.1663, 0.1667, 0.0138], ["N", 0.3349, 0.4993, 0.0132], ["N", 0.4985, 0.8292, 0.0133], ["N", 0.5003, 0.3319, 0.0132], ["N", 0.6669, 0.661, 0.0129], ["N", 0.8326, 0.0014, 0.0135], ["N", 0.6634, 0.1638, 0.0132], ["N", 0.8361, 0.5029, 0.0134], ["N", 0.0026, 0.834, 0.013], ["N", 0.9991, 0.3319, 0.0134], ["Ga", 0.1672, 0.6667, 0.0531], ["Ga", 0.3329, 0.9999, 0.0527], ["Ga", 0.1665, 0.1667, 0.0533], ["Ga", 0.334, 0.5004, 0.0529], ["Ga", 0.4994, 0.8325, 0.0531], ["Ga", 0.5, 0.3334, 0.0529], ["Ga", 0.6666, 0.665, 0.0528], ["Ga", 0.8335, 0.0009, 0.053], ["Ga", 0.6663, 0.1661, 0.0529], ["Ga", 0.834, 0.501, 0.0531], ["Ga", 0.0006, 0.8333, 0.0528], ["Ga", 0.9998, 0.333, 0.0531], ["N", 0.0, 0.5, 0.0662], ["N", 0.1667, 0.8333, 0.0662], ["N", 0.0, 0.0, 0.0662], ["N", 0.1667, 0.3333, 0.0662], ["N", 0.3333, 0.6667, 0.0662], ["N", 0.3333, 0.1667, 0.0662], ["N", 0.5, 0.5, 0.0662], ["N", 0.6667, 0.8333, 0.0662], ["N", 0.5, 0.0, 0.0662], ["N", 0.6667, 0.3333, 0.0662], ["N", 0.8333, 0.6667, 0.0662], ["N", 0.8333, 0.1667, 0.0662], ["Ga", 0.0, 0.5, 0.1062], ["Ga", 0.1667, 0.8333, 0.1062], ["Ga", 0.0, 0.0, 0.1062], ["Ga", 0.1667, 0.3333, 0.1062], ["Ga", 0.3333, 0.6667, 0.1062], ["Ga", 0.3333, 0.1667, 0.1062], ["Ga", 0.5, 0.5, 0.1062], ["Ga", 0.6667, 0.8333, 0.1062], ["Ga", 0.5, 0.0, 0.1062], ["Ga", 0.6667, 0.3333, 0.1062], ["Ga", 0.8333, 0.6667, 0.1062], ["Ga", 0.8333, 0.1667, 0.1062], ["N", 0.1667, 0.6667, 0.1193], ["N", 0.3333, 1.0, 0.1193], ["N", 0.1667, 0.1667, 0.1193], ["N", 0.3333, 0.5, 0.1193], ["N", 0.5, 0.8333, 0.1193], ["N", 0.5, 0.3333, 0.1193], ["N", 0.6667, 0.6667, 0.1193], ["N", 0.8333, 1.0, 0.1193], ["N", 0.6667, 0.1667, 0.1193], ["N", 0.8333, 0.5, 0.1193], ["N", 0.0, 0.8333, 0.1193], ["N", 1.0, 0.3333, 0.1193], ["Ga", 0.1667, 0.6667, 0.1594], ["Ga", 0.3333, 1.0, 0.1594], ["Ga", 0.1667, 0.1667, 0.1594], ["Ga", 0.3333, 0.5, 0.1594], ["Ga", 0.5, 0.8333, 0.1594], ["Ga", 0.5, 0.3333, 0.1594], ["Ga", 0.6667, 0.6667, 0.1594], ["Ga", 0.8333, 1.0, 0.1594], ["Ga", 0.6667, 0.1667, 0.1594], ["Ga", 0.8333, 0.5, 0.1594], ["Ga", 0.0, 0.8333, 0.1594], ["Ga", 1.0, 0.3333, 0.1594], ["N", 0.0, 0.5, 0.1725], ["N", 0.1667, 0.8333, 0.1725], ["N", 0.0, 0.0, 0.1725], ["N", 0.1667, 0.3333, 0.1725], ["N", 0.3333, 0.6667, 0.1725], ["N", 0.3333, 0.1667, 0.1725], ["N", 0.5, 0.5, 0.1725], ["N", 0.6667, 0.8333, 0.1725], ["N", 0.5, 0.0, 0.1725], ["N", 0.6667, 0.3333, 0.1725], ["N", 0.8333, 0.6667, 0.1725], ["N", 0.8333, 0.1667, 0.1725], ["Ga", 0.0, 0.5, 0.2125], ["Ga", 0.1667, 0.8333, 0.2125], ["Ga", 0.0, 0.0, 0.2125], ["Ga", 0.1667, 0.3333, 0.2125], ["Ga", 0.3333, 0.6667, 0.2125], ["Ga", 0.3333, 0.1667, 0.2125], ["Ga", 0.5, 0.5, 0.2125], ["Ga", 0.6667, 0.8333, 0.2125], ["Ga", 0.5, 0.0, 0.2125], ["Ga", 0.6667, 0.3333, 0.2125], ["Ga", 0.8333, 0.6667, 0.2125], ["Ga", 0.8333, 0.1667, 0.2125], ["N", 0.1667, 0.6667, 0.2256], ["N", 0.3333, 1.0, 0.2256], ["N", 0.1667, 0.1667, 0.2256], ["N", 0.3333, 0.5, 0.2256], ["N", 0.5, 0.8333, 0.2256], ["N", 0.5, 0.3333, 0.2256], ["N", 0.6667, 0.6667, 0.2256], ["N", 0.8333, 1.0, 0.2256], ["N", 0.6667, 0.1667, 0.2256], ["N", 0.8333, 0.5, 0.2256], ["N", 0.0, 0.8333, 0.2256], ["N", 1.0, 0.3333, 0.2256], ["H", 0.3333, 1.0, 0.2465], ["H", 0.1667, 0.1667, 0.2465], ["H", 0.3333, 0.5, 0.2465], ["H", 0.5, 0.8333, 0.2465], ["H", 0.6667, 0.6667, 0.2465], ["H", 0.6667, 0.1667, 0.2465], ["H", 0.8333, 0.5, 0.2465], ["H", 0.0, 0.8333, 0.2465], ["H", 1.0, 0.3333, 0.2465], ["O", 0.3203, 0.9373, 0.9148], ["O", 0.8671, 0.5134, 0.922], ["O", 0.1907, 0.4961, 0.6659], ["Ta", 0.9888, 0.3579, 0.8087], ["Ge", 0.5128, 0.4915, 0.8681], ["Ta", 0.5506, 0.241, 0.8877], ["O", 0.6614, 0.4738, 0.7942], ["O", 0.7831, 0.9099, 0.7536], ["Ta", 0.3323, 0.9883, 0.8214], ["O", 0.9853, 0.998, 0.7964], ["O", 0.9879, 0.3525, 0.9208], ["O", 0.281, 0.8529, 0.7938], ["Ta", 0.3146, 0.3374, 0.7314], ["Ta", 0.1992, 0.9912, 0.8961], ["O", 0.326, 0.3989, 0.8679], ["O", 0.6422, 0.9488, 0.8689], ["O", 0.1748, 0.3516, 0.6104], ["Ta", 0.7837, 0.8639, 0.7907], ["O", 0.6689, 0.6489, 0.7129], ["O", 0.6603, 0.2184, 0.915], ["O", 0.6536, 0.1968, 0.8616], ["O", 0.9863, 0.9987, 0.9633], ["O", 0.0021, 0.5, 0.963], ["O", 0.2701, 0.4778, 0.7212], ["Ta", 0.1564, 0.4706, 0.9373], ["O", 0.5234, 0.0571, 0.8181], ["O", 0.0425, 0.8236, 0.9134], ["Ta", 0.8105, 0.326, 0.9402], ["Ta", 0.7044, 0.0183, 0.6314], ["Ta", 0.1104, 0.3789, 0.697], ["O", 0.4993, 0.49, 0.6097], ["O", 0.6445, 0.8595, 0.6099], ["O", 0.5307, 0.034, 0.6109], ["O", 0.8704, 0.7084, 0.9603], ["O", 0.3173, 0.1804, 0.9634], ["O", 0.6983, 0.3578, 0.9644], ["Ta", 0.2005, 0.6805, 0.8159], ["Ta", 0.1799, 0.0073, 0.6308], ["Ta", 0.1727, 0.4984, 0.6271], ["O", 0.5705, 0.3343, 0.6592], ["O", 0.9433, 0.57, 0.7585], ["O", 0.0886, 0.9393, 0.8626], ["Ta", 0.3602, 0.8224, 0.9381], ["O", 0.2019, 0.1357, 0.913], ["Ge", 0.8385, 0.8539, 0.9515], ["O", 0.5899, 0.7046, 0.7859], ["O", 0.0213, 0.2556, 0.7815], ["O", 0.8587, 0.4141, 0.8008], ["O", 0.283, 0.4415, 0.918], ["O", 0.7054, 0.4353, 0.7281], ["O", 0.9899, 0.4322, 0.7129], ["O", 0.4686, 0.9522, 0.9637], ["O", 0.9531, 0.7307, 0.7171], ["O", 0.7791, 0.819, 0.8651], ["O", 0.3202, 0.3963, 0.8014], ["O", 0.8073, 0.9732, 0.6553], ["O", 0.3182, 0.6512, 0.6109], ["Ta", 0.6313, 0.4755, 0.6932], ["O", 0.1745, 0.3439, 0.9633], ["O", 0.3759, 0.1033, 0.8726], ["O", 0.0171, 0.6822, 0.8166], ["O", 0.0882, 0.0231, 0.6626], ["O", 0.6781, 0.8134, 0.9649], ["O", 0.8803, 0.6296, 0.8677], ["O", 0.814, 0.5145, 0.6829], ["Ta", 0.3438, 0.3225, 0.9393], ["O", 0.351, 0.6554, 0.8285], ["O", 0.7993, 0.6293, 0.6114], ["Ta", 0.6414, 0.4972, 0.6298], ["O", 0.4702, 0.4652, 0.9617], ["O", 0.6248, 0.5827, 0.6618], ["O", 0.507, 0.544, 0.8337], ["O", 0.715, 0.9544, 0.8119], ["Ta", 0.8268, 0.7951, 0.729], ["O", 0.5013, 0.816, 0.9157], ["O", 0.2605, 0.1079, 0.8118], ["O", 0.2593, 0.8392, 0.8452], ["O", 0.1063, 0.4848, 0.8392], ["O", 0.6382, 0.3277, 0.6115], ["Ta", 0.6772, 0.0714, 0.8396], ["O", 0.4731, 0.3232, 0.9128], ["O", 0.3122, 0.6503, 0.9614], ["O", 0.8402, 0.7262, 0.7654], ["O", 0.8216, 0.1945, 0.9629], ["O", 0.982, 0.2223, 0.6743], ["O", 0.8043, 0.8788, 0.9174], ["O", 0.9034, 0.9517, 0.7055], ["O", 0.2238, 0.2026, 0.76], ["Ta", 0.6522, 0.8202, 0.8941], ["O", 0.6321, 0.1069, 0.6569], ["O", 0.8189, 0.7317, 0.8146], ["O", 0.4444, 0.3406, 0.7061], ["O", 0.1467, 0.2305, 0.7086], ["O", 0.1576, 0.8478, 0.6131], ["Ta", 0.1402, 0.1776, 0.7955], ["O", 0.5575, 0.6238, 0.8914], ["Ta", 0.9129, 0.7807, 0.8512], ["Ta", 0.8635, 0.5905, 0.7915], ["Ta", 0.5142, 0.1586, 0.6389], ["O", 0.3447, 0.1558, 0.6115], ["O", 0.019, 0.4957, 0.6118], ["Ta", 0.277, 0.4566, 0.8361], ["O", 0.8338, 0.1598, 0.6103], ["O", 0.3444, 0.0414, 0.6551], ["O", 0.1695, 0.7992, 0.9622], ["O", 0.858, 0.21, 0.8315], ["O", 0.1374, 0.5412, 0.7894], ["O", 0.6029, 0.4033, 0.8655], ["O", 0.1169, 0.2694, 0.8285], ["Ge", 0.9592, 0.0527, 0.6761], ["Ta", 0.5215, 0.5201, 0.7925], ["O", 0.4584, 0.4585, 0.7565], ["Ta", 0.0132, 0.6758, 0.9362], ["Ta", 0.8959, 0.5367, 0.7208], ["O", 0.0527, 0.0275, 0.6088], ["O", 0.1692, 0.6499, 0.9213]]}, "definitions": "The barrier for holes is the channel's valence edge less the insulator's, and that for electrons is the insulator's conduction edge less the channel's. By our own rule, the glass's valence edge passes over one filled level for every 20 anions, which in oxides usually puts it 0.2 to 0.7 eV under the highest, and with nitrogen can put it further. Its conduction edge passes over up to as many empty levels that are spread over fewer than ten atoms.", "run_times": ["r²SCAN and HSE06 on the channel's crystal (4 atoms): 11 s on 16 vCPUs (Intel Xeon).", "melt, quench and vibrations of the glass with PET-MAD, 6 runs (100 atoms): 2,168 to 2,248 s each on 4 vCPUs (AMD EPYC).", "r²SCAN relaxation of the glass in the DFT code, 6 runs (100 atoms): 132 to 803 s each on 16 vCPUs (AMD EPYC, Intel Xeon).", "levels of the glass in the DFT code, once with HSE06 and twice with dielectric-dependent PBE0, 6 runs (100 atoms): 270 to 568 s each on 16 vCPUs (AMD EPYC, Intel Xeon).", "melt and quench of the insulator on the channel with PET-MAD, 10 runs (284 atoms): 1,130 to 1,879 s each on 16 vCPUs (AMD EPYC).", "r²SCAN relaxation of the stack in the DFT code, 10 runs (374 atoms): 393 to 1,088 s each on 16 vCPUs (AMD EPYC, Intel Xeon)."]}